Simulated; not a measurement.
{"formula": "K2PtRh2O6", "space_group": "C2/m", "property": "effective masses", "method": {"name": "r²SCAN without spin–orbit coupling or phonons, as the bare bands' conductivity masses, averaged over each edge's carriers at 300 K", "program": "The DFT code and BoltzTraP2 26.3.1"}, "notes": ["A carrier's mass is the harmonic mean over directions.", "The distance to the next band is the least at one k-point, among the states within 0.1 eV of the edge.", "Spin–orbit coupling on its heavy atoms can change the masses markedly.", "Coordinates of k are in the reciprocal axes of the conventional cell.", "The remaining notes are on the crystal's structure and ground state.", "In our tests on compounds of Rh, Ir, Pd, Pt or Au with oxygen or a halogen, the gap in r²SCAN was typically 30 to 50% narrower than HSE06's, which may itself be too wide."], "caution": "Some of these results are doubtful; see the notes after them.", "structure": {"cell": {"a": 5.419, "b": 9.387, "c": 6.206, "beta": 107.41}, "sites": [["K", "4g", 0, 0.1687, 0], ["Pt", "2c", 0, 0, 0.5], ["Rh", "4h", 0, 0.3336, 0.5], ["O", "4i", 0.2745, 0, 0.3337], ["O", "8j", 0.2223, 0.1655, 0.6658]], "relaxed_in": "r²SCAN", "starting_structure": "a calculated one from the Alexandria database"}, "values": {"electron_mass_mₑ": 1.7, "electron_masses_by_direction_mₑ": {"at 4° from a": 1.2, "along b": 1.7, "at 4° from the normal to the ab plane": 3.3}, "electron_density_of_states_mass_mₑ": 4.3, "effective_density_of_conduction_states_at_300_K_per_cm3": 2.2e+20, "conduction_bottom_at": "near k = (0.6, 0.03, −0.48)", "distance_to_the_next_conduction_band_eV": 0.0, "hole_mass_mₑ": 7.0, "hole_masses_by_direction_mₑ": {"along a": 4.8, "along b": 5.1, "normal to the ab plane": 50}, "hole_density_of_states_mass_mₑ": 18, "effective_density_of_valence_states_at_300_K_per_cm3": 2e+21, "valence_top_at": "near k = (0.25, 0, −0.58)", "distance_to_the_next_valence_band_eV": 0.23}, "ground_state": {"method": "r²SCAN", "program": "dft", "energy_above_hull_meV_per_atom": 0, "magnetic_order": "none"}, "notes_on_the_results": {"notes": ["The gap of these bands, 1.74 eV, is well under HSE06's with spin–orbit coupling, 3.20, but HSE06 can overstate the gaps of such compounds, so either may be the nearer."], "on_the_method": {"known_error": "We have no test on bands as narrow as its holes', whose masses depend strongly on the functional, and whose real carriers often hop as small polarons."}}, "run_times": {"this_property": ["r²SCAN single point with band energies, 2 runs (11 atoms, 80 k-points): 11 s (bands at 2 k-points) and 21 s (bands at 114 k-points) on 4 vCPUs (Intel Xeon).", "r²SCAN single point with band energies, 4 runs (11 atoms, 80 k-points): from 7 s (bands at 320 k-points) to 25 s (bands at 251 k-points) on 16 vCPUs, summing to 68 s.", "BoltzTraP2, band interpolation and Boltzmann transport (11 atoms, 6 bands, 624 irreducible k-points): 14 s on 4 vCPUs (AMD EPYC).", "Together these used 21 vCPU-minutes."]}}